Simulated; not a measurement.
{"formula": "TiNiRuIr", "space_group": "Pmmm", "property": "electric field gradients and quadrupole couplings", "method": {"name": "r²SCAN", "program": "our DFT code", "known_error": "These runs use's own PAW data, which differ from the ground state's."}, "notes": ["The gradients are for atoms at rest. Vzz is the tensor's principal value of largest size. A coupling is the size of eQVzz/h, for the isotope's tabulated quadrupole moment Q (Stone, IAEA, INDC(NDS)-0833, 2021).", "Spin–orbit coupling is left out, which can move the gradients at and beside Ir. In our tests it moved some heavy elements' by next to nothing, and Bi's in Bi₂Se₃ by over half."], "caution": "Some of these results are doubtful; see the notes after them.", "structure": {"cell": {"a": 3.636, "b": 3.789, "c": 3.847}, "sites": [["Ti", "1a", 0, 0, 0], ["Ni", "1g", 0, 0.5, 0.5], ["Ru", "1f", 0.5, 0.5, 0], ["Ir", "1d", 0.5, 0, 0.5]], "relaxed_in": "r²SCAN", "starting_structure": "a calculated one from the Alexandria database"}, "values": {"sites": {"Ti": {"Vzz_1e21_V_per_m2": -1.19, "asymmetry": 0.39, "isotope": "49Ti", "quadrupole_coupling_size_MHz": 7.09, "highest_NQR_line_MHz": 1.5}, "Ni": {"Vzz_1e21_V_per_m2": 1.1, "asymmetry": 0.57, "isotope": "61Ni", "quadrupole_coupling_size_MHz": 4.3, "highest_NQR_line_MHz": 2.27}, "Ru": {"Vzz_1e21_V_per_m2": 3.48, "asymmetry": 0.7, "isotope": "101Ru", "quadrupole_coupling_size_MHz": 38.7, "highest_NQR_line_MHz": 10.8}, "Ir": {"Vzz_1e21_V_per_m2": 8.49, "asymmetry": 0.87, "Vzz_axis": "along a", "isotope": "191Ir", "quadrupole_coupling_size_MHz": 167, "highest_NQR_line_MHz": 93.7}}}, "ground_state": {"method": "r²SCAN", "program": "our DFT code", "energy_above_hull_meV_per_atom": 56, "magnetic_order": "none"}, "notes_on_the_results": {"notes": ["By Löwdin's projections in our DFT code, Ir's d orbitals hold 7.96 electrons, and dxy + dx²−y² − (dxz + dyz)/2 − dz² is −0.09, with z along the axis of Vzz. These counts move charge from anions to cations, so they compare only between sites with like neighbours, and to about 0.03 electron. A positive imbalance makes Vzz more positive, but uneven p orbitals, which aren't counted, often outweigh it.", "The gradient at Ir is less sure than the known error says.", "The gradient at Ni is less sure than the known error says. In our repeats of gradients over 0.3 × 10²¹ V/m² that passed our other checks, our DFT code's and VASP's sizes differed by over a quarter at 17 of 48 sites of Ni, against 4% of the sites of most other elements.", "At Ti, Ni and Ru, a coarser mesh of k-points may change the gradient by up to a quarter, or by 0.04 × 10²¹ V/m² where it is small.", "Where the asymmetry is near 1, Vzz's sign and axis say little."]}, "run_times": {"this_property": ["Our DFT code, r²SCAN single point with electric field gradients (4 atoms, 18,480 k-points): 2.1 min on 4 vCPUs (Intel Xeon).", "Our DFT code, r²SCAN single point with electric field gradients on a coarser k-mesh as a check (4 atoms, 7,200 k-points): 47 s on 4 vCPUs (Intel Xeon).", "Our DFT code, r²SCAN single point (4 atoms, 3,744 k-points): 38 s on 4 vCPUs (AMD EPYC).", "Together these used 14 vCPU-minutes."]}}